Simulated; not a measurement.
{"formula": "MoPt3Si4", "space_group": "Pnma", "property": "surface energy and work function", "of": {"face": "(1 0 0)", "termination": "2 Si, with MoPt3 at 0.95 Å beneath it as cut"}, "method": {"name": "r²SCAN on a slab", "program": "dft", "known_error": "In our r²SCAN tests, work functions were 0.2 eV too low on average and up to 0.7 (37 faces of 16 crystals), and five elements' mean surface energies within 21% of measurement; compounds' are untested."}, "notes": ["The surface stress is rough: in our test on one face of a metal, it went from 0.8 to 1.9 N/m with the mesh and the thickness.", "The cut breaks 21.0 Pt–Si (2.39 to 2.73 Å), 4.7 Mo–Pt (2.93 to 2.95 Å), 4.7 Mo–Si (2.55 Å) and 4.7 Pt–Pt (2.84 Å) bonds per nm², for the two new faces together.", "The slab is bare and stoichiometric. A learned potential (PET-OMat) chose its cut and starting positions, from which r²SCAN relaxed it. A reconstruction may have been missed, and no other thickness was tried.", "The values leave out spin–orbit coupling."], "values": {"surface_energy_J_per_m2": 2.06, "work_function_eV": 5.0, "tensile_surface_stress_averaged_over_directions_N_per_m": 2.0, "outer_atoms_move_out_from_slab_middle_A": {"Si": {"least": -0.23, "greatest": -0.07}}}, "structure": {"cell": {"a": 5.531, "b": 3.499, "c": 24.442}, "sites": [["Mo", "4c", 0.0042, 0.25, 0.2102], ["Pt", "4c", 0.496, 0.25, 0.5484], ["Pt", "4c", 0.5025, 0.25, 0.1694], ["Pt", "4c", 0.496, 0.25, 0.9258], ["Si", "4c", 0.1597, 0.25, 0.1097], ["Si", "4c", 0.1802, 0.25, 0.8542], ["Si", "4c", 0.1793, 0.25, 0.4806], ["Si", "4c", 0.168, 0.25, 0.7256]], "relaxed_in": "r²SCAN", "starting_structure": "a measured one from the Crystallography Open Database", "slab": {"atoms": 64, "thickness_A": 11.1, "surface_cell": {"a": 3.5, "b": 24.44, "gamma": 90.0}}}, "ground_state": {"method": "r²SCAN", "program": "dft", "energy_above_hull_meV_per_atom": 0, "magnetic_order": "none"}, "notes_on_the_results": {"notes": ["Another cut of this face gives 2.1 J/m²."]}, "run_times": {"this_property": ["The learned potential PET-OMat, first guess at the structure, which DFT may not use (32 atoms): 12 s on 4 vCPUs (Intel Xeon).", "The learned potential PET-OMat, screening and relaxations of candidate slabs, 4 runs: from 80 s (at most 112 atoms, 1 face) to 4.5 min (at most 190 atoms, 7 faces) on 16 vCPUs (AMD EPYC), summing to 10 min.", "r²SCAN relaxation in a fixed cell, 4 runs (64 atoms, cell with vacuum): from 1.9 min (22 k-points, 9 steps) to 4.4 min (42 k-points, 8 steps) on 16 vCPUs, summing to 12 min.", "r²SCAN single point, 7 runs: from 51 s (32 atoms, 576 k-points) to 2.9 min (64 atoms, 80 k-points, cell with vacuum) on 16 vCPUs, summing to 13 min.", "Together these used 9.3 vCPU-hours.", "These runs were for 4 cuts of its faces together."]}}